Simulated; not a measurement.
{"formula": "CsV3Br12", "space_group": "R3c", "property": "relaxed structure and formation energy", "method": {"name": "r²SCAN+U+rVV10 (U = 1 eV on V)", "program": "dft", "known_error": "On oxides and halides with a U in our tests, it missed measured formation enthalpies by 0.03 eV per atom and volumes by 2% on average. Its competing phases and elements may have used any of our builds. Put on one zero, their energies agreed within 0.13 meV per atom in nine of ten, but about one magnetic run in fifty ended in another state."}, "notes": ["A learned potential took the relaxation's first steps, and DFT finished it. No distortion of lower symmetry was looked for, except any that an order of spins or orbitals brings, so the crystal may be unstable against one.", "The hull is built from a list of measured and predicted phases of these elements, in the same method. Most of those were relaxed by a learned potential and then loosely by DFT, which in a few left the potential's cell as it was.", "The energies of the metals with a U, and of O₂, F₂ and Cl₂, each have a shift that is fitted to measured formation enthalpies.", "The states at the Fermi level are averaged over about 0.1 eV.", "A label such as Br1 counts that element's sites, in the structure's order.", "The formation energy is relative to bcc Cs, V's fitted energy and solid Br₂.", "Our list of phases has no other structure of this formula, so none was compared.", "r²SCAN+U+rVV10 can choose the wrong magnetic order, or give one to a crystal that really has none."], "caution": "Some of these results are doubtful; see the notes after them.", "values": {"formation_energy_eV_per_atom": -0.929, "energy_above_hull_meV_per_atom": 136, "band_gap_eV": 0.0, "states_at_fermi_level_per_eV_per_atom": 0.69, "unenhanced_sommerfeld_coefficient_mJ_per_K2_per_mol_of_atoms": 1.63, "density_g_per_cm3": 2.92, "volume_Å3_per_atom": 44.27, "magnetic_order": "ferromagnetic", "kind_of_order_is_decided_in_this_method": false, "net_moment_μB_per_formula_unit": 4.0, "dimensions_of_bonding": 3, "is_polar": true, "nearest_neighbours_Å": {"V–Br": 2.3, "Cs–Br": 3.63}, "neighbours": {"Cs": "9 Br (3 at 3.63, 3 at 3.79 and 3 at 3.80 Å)", "V": "4 Br (1 at 2.30 and 3 at 2.32 Å) [VBr₄ tetrahedron, angles 106 to 113°]", "Br1": "1 V at 2.30 Å", "Br2": "1 V at 2.32 Å and 1 Cs at 3.63 Å", "Br3": "1 V at 2.32 Å and 1 Cs at 3.80 Å", "Br4": "1 V at 2.32 Å and 1 Cs at 3.79 Å"}, "lowest_mixture_of_other_formulas": [{"formula": "VBr3", "space_group": "P-1", "share_of_atoms": 0.694, "formation_energy_eV_per_atom": -1.048, "structure_is_by_analogy": true}, {"formula": "CsBr4", "space_group": "P2_1/c", "share_of_atoms": 0.208, "formation_energy_eV_per_atom": -0.894, "structure_is_by_analogy": true}, {"formula": "Cs3V2Br9", "space_group": "P6_3/mmc", "share_of_atoms": 0.097, "formation_energy_eV_per_atom": -1.555, "structure_is_by_analogy": true}], "energy_above_that_mixture_meV_per_atom": 136}, "structure": {"cell": {"a": 11.995, "c": 34.106}, "sites": [["Cs", "6a", 0, 0, 0], ["V", "18b", 0.002, 0.3842, 0.2586], ["Br", "18b", -0.0013, 0.4966, 0.9253], ["Br", "18b", 0.0057, 0.4989, 0.2032], ["Br", "18b", 0.0263, 0.5078, 0.3137], ["Br", "18b", 0.0622, 0.531, 0.5922]], "relaxed_in": "r²SCAN+U+rVV10 (U = 1 eV on V)", "before_relaxation": {"source": "a calculated one from the Alexandria database", "space_group": "R3c", "cell": {"a": 12.574, "c": 36.932}, "sites": [["Cs", "6a", 0, 0, 0], ["V", "18b", 0.0026, 0.3778, 0.2643], ["Br", "18b", 0.013, 0.4968, 0.9297], ["Br", "18b", 0.0204, 0.4952, 0.2133], ["Br", "18b", 0.0244, 0.4928, 0.3161], ["Br", "18b", 0.0648, 0.5264, 0.5981]]}}, "notes_on_the_results": {"notes": ["The magnetic order is undecided, since the lowest states are too close to rank with confidence.", "Occupations of the d shells' natural orbitals, out of 1 for each spin, with U = 1 eV on V: V, majority 0.99, 0.59, 0.35, 0.31, 0.29 and minority 0.25, 0.24, 0.23, 0.14, 0.11.", "The electrons with a U may settle in several states, and this is the lowest that a search found in this cell.", "Its Fermi level lies less than 0.1 eV above a gap of about 0.3 eV, with 2 electrons between them for every 32 atoms, and about 0.2 eV below a gap of about 1.2 eV, with 4 holes between them for every 32 atoms.", "The crystal comes out as a metal with its U, which suits insulators: a U favours moments, and an order of charges or orbitals that would open a gap can be missed."]}, "run_times": {"relaxation_and_ground_state": ["The learned potential PET-OMat, first guess at the structure, which DFT may not use (32 atoms): 8 s on 4 vCPUs (AMD EPYC).", "r²SCAN+U+rVV10 single point, 24 runs (spin-polarised): from 62 s (32 atoms, 9 k-points, light settings) to 19 min (64 atoms, 18 k-points, light settings) on 16 vCPUs (Intel Xeon), summing to 2.1 h.", "r²SCAN+U+rVV10 single point (64 atoms, 18 k-points, spin-polarised, light settings): 24 min on 32 vCPUs (Intel Xeon).", "r²SCAN+U+rVV10 search for the lowest filling of the orbitals (32 atoms, 4 k-points, spin-polarised, light settings): 15 min on 16 vCPUs (Intel Xeon).", "r²SCAN+U+rVV10 search for the lowest filling of the orbitals (32 atoms, 4 k-points, spin-polarised, light settings): 3.6 min on 4 vCPUs (Intel Xeon).", "r²SCAN+U+rVV10 relaxation, 4 runs (32 atoms, spin-polarised): from 8.8 min (50 k-points, 2 steps) to 68 min (108 k-points, 4 steps) on 16 vCPUs (Intel Xeon), summing to 2.3 h.", "r²SCAN+U+rVV10 single point (32 atoms, 25 k-points, light settings): 32 s on 16 vCPUs (Intel Xeon).", "r²SCAN+U+rVV10 relaxation, unfinished, 2 runs (spin-polarised): 2.3 h (64 atoms, 54 k-points) and 7.3 h (32 atoms, 108 k-points) on 32 vCPUs (Intel Xeon).", "r²SCAN+U+rVV10 single point with band energies, 2 runs (32 atoms, 108 k-points, spin-polarised): 7.0 min (bands at 12 k-points) and 7.4 min (bands at 39 k-points) on 16 vCPUs (Intel Xeon).", "Together these used 401 vCPU-hours."]}}